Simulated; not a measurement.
{"formula": "CoSi2", "space_group": "Fm-3m", "property": "lattice thermal conductivity", "of": {"temperature_K": 300}, "method": {"name": "the phonons' Boltzmann equation with three-phonon, four-phonon and isotope scattering but none by electrons, and wave-like tunnelling between branches, on forces from r²SCAN", "program": "The DFT code, phono3py 4.13 and FourPhonon 1.3, with our own scripts for the force constants", "known_error": "In our test on six metals, against the lattice's part in published calculations that have the electrons' scattering, three came within 15% and three were about 2 to 4 times too high, and four carbides and nitrides that we checked for their high values were 4 to 9 times too high."}, "notes": ["The conductivity is a mean over directions, for the perfect lattice as it is at 0 K, whether or not that survives to this temperature.", "The force constants were fitted to the forces in 70 randomly displaced supercells, without the long-range forces of Born charges, which need a gap.", "In r²SCAN the crystal has no gap, or one of under 0.1 eV. Heat that electrons carry, which is most of a good metal's, is left out, and so is their scattering of phonons. In our test, InAs, InSb and black phosphorus, whose calculated gaps are under 0.1 eV, came within 13% of their measured conductivities. Cu, TiC and θ-TaN came within 15% of the lattice's part in published calculations that have that scattering, but W was 4 times as high. Al was about 2 to 3.5 times as high as published even without it.", "The strongest bonds set the cubic forces' share, which says little of a loosely held atom.", "The carriers' medians are weighted by the heat that each mode carries, and that of the free path needn't be the product of the other two. These medians follow whichever modes still carry the heat, so more scattering can raise them.", "Branches are counted from the lowest at each wavevector.", "The phonons' mesh has 4,913 wavevectors, and a listed mode's share of the heat is that of all its equivalent wavevectors together. The modes nearest Γ also stand for the longer waves that the mesh misses, so their shares, and those of the lowest frequencies, depend on the mesh.", "Tunnelling between branches is in the conductivity, and is left out of the shares of the heat and of the medians. Tunnelling isn't calculated again for any figure in grains, with one isotope or without four-phonon scattering.", "The grains' walls are taken to scatter every phonon.", "The heat capacity and the diffusivity too are the vibrations' alone.", "The supercells' electrons are smeared by 0.2 eV, which weakens any anomaly that comes from the Fermi surface.", "Wavevectors q are in the reciprocal axes of the conventional cell."], "structure": {"cell": {"a": 5.315}, "sites": [["Co", "4a", 0, 0, 0], ["Si", "8c", 0.25, 0.25, 0.25]], "relaxed_in": "r²SCAN", "starting_structure": "a measured one from the Crystallography Open Database"}, "values": {"conductivity_W_per_m_K": 24, "isotopically_pure_conductivity_W_per_m_K": 24, "conductivity_in_100_nm_grains_W_per_m_K": 16, "lattice_thermal_diffusivity_mm2_per_s": 8.6, "isochoric_heat_capacity_MJ_per_m3_K": 2.79, "heat_carriers": {"median_free_path_nm": 22, "median_speed_km_per_s": 4.0, "median_lifetime_ps": 4.9, "percent_of_heat_capacity_that_carries_half_the_heat": 3.9}, "frequency_below_which_heat_is_carried_cm-1": {"50%": 133, "90%": 300}, "percent_of_heat_by_frequency_cm-1": {"0 to 50": 8, "50 to 100": 28, "100 to 150": 22, "150 to 200": 18, "200 to 250": 6, "250 to 300": 8, "300 to 350": 7, "over 350": 3}, "percent_of_heat_by_branch": {"1": 21, "2": 29, "3": 38, "4": 3, "5": 2, "6": 5, "7 to 9": 2}, "modes_that_carry_the_most_heat": [{"branch": 3, "at": "q = (1/17, 1/17, 1/17)", "equivalent_wavevectors": 8, "frequency_cm-1": 53, "speed_km_per_s": 8.2, "lifetime_ps": 78, "percent_of_heat": 7.1}, {"branch": 3, "at": "q = (3/17, 1/17, 1/17)", "equivalent_wavevectors": 24, "frequency_cm-1": 94, "speed_km_per_s": 7.4, "lifetime_ps": 20, "percent_of_heat": 3.1}, {"branch": 3, "at": "q = (2/17, 0, 0)", "equivalent_wavevectors": 6, "frequency_cm-1": 54, "speed_km_per_s": 7.2, "lifetime_ps": 57, "percent_of_heat": 2.8}, {"branch": 3, "at": "q = (2/17, 2/17, 0)", "equivalent_wavevectors": 12, "frequency_cm-1": 83, "speed_km_per_s": 7.5, "lifetime_ps": 28, "percent_of_heat": 2.6}, {"branch": 3, "at": "q = (3/17, 3/17, 1/17)", "equivalent_wavevectors": 24, "frequency_cm-1": 125, "speed_km_per_s": 7.0, "lifetime_ps": 11, "percent_of_heat": 1.5}, {"branch": 2, "at": "q = (3/17, 1/17, 1/17)", "equivalent_wavevectors": 24, "frequency_cm-1": 50, "speed_km_per_s": 4.1, "lifetime_ps": 27, "percent_of_heat": 1.4}, {"branch": 1, "at": "q = (2/17, 0, 0)", "equivalent_wavevectors": 6, "frequency_cm-1": 32, "speed_km_per_s": 4.3, "lifetime_ps": 73, "percent_of_heat": 1.3}, {"branch": 2, "at": "q = (2/17, 0, 0)", "equivalent_wavevectors": 6, "frequency_cm-1": 32, "speed_km_per_s": 4.3, "lifetime_ps": 73, "percent_of_heat": 1.3}], "heat_capacity_weighted_anharmonic_linewidth_percent_of_frequency": 0.82, "cubic_forces_at_classical_thermal_displacements_percent_of_harmonic": 17, "four_phonon_percent_of_heat_carrying_phonons_scattering": 5, "tunnelling_percent_of_conductivity": 1}, "measured": ["Measured: thermal conductivity 51 W/(m K) (ceramic, 350 K)."], "ground_state": {"method": "r²SCAN", "program": "dft", "energy_above_hull_meV_per_atom": 0, "magnetic_order": "none"}, "notes_on_the_results": {"notes": ["The conductivity would be 6% higher without four-phonon scattering, and 8% lower in the relaxation-time approximation.", "Our own correction for the longest sound waves, which phono3py's mesh samples poorly, gives 7% of the conductivity.", "A separate calculation of its harmonic spectrum, by frozen waves, found no imaginary mode at its own wavevectors."]}, "run_times": {"this_property": ["Drawing of randomly displaced supercells: 1 s on 4 vCPUs (Intel Xeon).", "r²SCAN single point, 70 runs: from 7 s (18 atoms, 84 k-points) to 95 s (30 atoms, 126 k-points) on 16 vCPUs, summing to 29 min.", "r²SCAN single point, 4 runs (18 atoms, 4×4×4 k-mesh): 25 to 30 s each on 4 vCPUs, summing to 1.8 min.", "phono3py and FourPhonon, phonon Boltzmann transport with three-phonon scattering and randomly sampled four-phonon processes, after a fit of force constants to given forces (3 atoms, 4,913 three-phonon q-points): 86 s on 16 vCPUs (AMD EPYC).", "Together these used 8.1 vCPU-hours."]}}